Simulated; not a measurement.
{"formula": "MgAl2O4", "space_group": "Fd-3m", "property": "the gap and the moments in a hybrid functional", "method": {"name": "a hybrid functional, starting from the crystal as relaxed in r²SCAN", "program": "dft", "settings": {"hybrid": "r2SCAN0"}, "run_in": "r²SCAN0", "as_run": ["The DFT code calculated the crystal as relaxed in r²SCAN, with no atom moved, in r²SCAN0, which has 25% exact exchange at every range, with the rest of exchange and correlation from r²SCAN."], "in_general": "Bands and any moments are made self-consistent in the hybrid from the ground state's magnetic order, with atoms held and without spin–orbit coupling. The less a crystal screens, the more exact exchange it needs. In our tests against 125 nonmagnetic solids' measured gaps, HSE06 was mostly nearer where PBE0 gave under 5 eV, which averaged 0.5 too wide. PBE0 was nearer above. Beyond 6.5 eV both fell short. The DFT code gives the levels and the moments, and our own scripts find the band edges among them."}, "notes": ["The DFT code calculated the crystal as relaxed in r²SCAN, with no atom moved, in r²SCAN0, which has 25% exact exchange at every range, with the rest of exchange and correlation from r²SCAN."], "values": {"band_gap_by_r²SCAN0_in_eV": 8.43}, "structure": {"origin_choice": 2, "cell": {"a": 8.084}, "sites": [["Mg", "8a", 0.125, 0.125, 0.125], ["Al", "16d", 0.5, 0.5, 0.5], ["O", "32e", 0.2636, 0.2636, 0.2636]], "relaxed_in": "r²SCAN", "starting_structure": "a measured one from the Crystallography Open Database"}, "notes_on_the_results": {"notes": ["Band gap (r²SCAN0): 8.43 eV, indirect, from a point near k = (0.24, 0.24, 0.05) to Γ. At their nearest, the two edges' k-points lie 0.26 Å⁻¹ apart. The least direct gap is 8.44 eV, at Γ. r²SCAN's own gap is 6.20 eV, and its least direct gap is 6.21 eV. Here k is in the reciprocal axes of the conventional cell."]}, "run_times": {"this_calculation": ["r²SCAN0 single point with band energies (14 atoms, 4×4×4 k-mesh, bands at 1 k-point): 9 s on 16 vCPUs (Intel Xeon)."]}}